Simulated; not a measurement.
{"formula": "La2PtAu3", "space_group": "Pmm2", "property": "relaxed structure and formation energy", "method": {"name": "r²SCAN", "program": "dft", "known_error": "On alloys and other crystals with few anions or none in our tests, it missed measured formation enthalpies by 0.05 eV per atom and volumes by 1.5% on average. Its competing phases and elements may have used any of our builds. Put on one zero, their energies agreed within 0.13 meV per atom in nine of ten, but about one magnetic run in fifty ended in another state."}, "notes": ["A learned potential took the relaxation's first steps, and DFT finished it. No distortion of lower symmetry was looked for, except any that an order of spins or orbitals brings, so the crystal may be unstable against one.", "The values with spin–orbit coupling rest on a further run, with no atom moved. All the others leave it out.", "The hull is built from a list of measured and predicted phases of these elements, in the same method. Most of those were relaxed by a learned potential and then loosely by DFT, which in a few left the potential's cell as it was.", "In our tests the cohesive energies of 22 transition metals missed by 0.4 eV per atom on average, and a compound carries its elements' errors in proportion.", "The states at the Fermi level are averaged over about 0.1 eV.", "A label such as La1 counts that element's sites, in the structure's order.", "The formation energy is relative to double hcp La, fcc Pt and fcc Au.", "Our list of phases has no other structure of this formula, so none was compared."], "caution": "Some of these results are doubtful; see the notes after them.", "structure": {"cell": {"a": 3.79, "b": 4.385, "c": 8.716}, "sites": [["La", "1a", 0, 0, 0], ["La", "1b", 0, 0.5, 0.4708], ["Pt", "1c", 0.5, 0, 0.3405], ["Au", "1c", 0.5, 0, 0.6496], ["Au", "1d", 0.5, 0.5, 0.1508], ["Au", "1d", 0.5, 0.5, 0.8352]], "relaxed_in": "r²SCAN", "before_relaxation": {"source": "a calculated one from the Alexandria database", "space_group": "Pmm2", "cell": {"a": 3.75, "b": 4.933, "c": 7.919}, "sites": [["La", "1a", 0, 0, 0], ["La", "1b", 0, 0.5, 0.4687], ["Pt", "1c", 0.5, 0, 0.3004], ["Au", "1c", 0.5, 0, 0.6488], ["Au", "1d", 0.5, 0.5, 0.1501], ["Au", "1d", 0.5, 0.5, 0.8032]]}}, "values": {"formation_energy_eV_per_atom": -0.936, "energy_above_hull_meV_per_atom": 27, "cohesive_energy_eV_per_atom": 4.9, "band_gap_eV": 0.0, "states_at_fermi_level_per_eV_per_atom": 0.59, "unenhanced_sommerfeld_coefficient_mJ_per_K2_per_mol_of_atoms": 1.38, "density_g_per_cm3": 12.2, "volume_Å3_per_atom": 24.14, "magnetic_order": "none", "formation_energy_with_spin_orbit_eV_per_atom": -0.934, "band_gap_with_spin_orbit_eV": 0.0, "states_at_fermi_level_with_spin_orbit_per_eV_per_atom": 0.6, "dimensions_of_bonding": 3, "is_polar": true, "nearest_neighbours_Å": {"Pt–Au": 2.69, "Au–Au": 2.72, "La–Pt": 3.11, "La–Au": 3.18}, "neighbours": {"La1": "10 Au (4 at 3.18, 4 at 3.23 and 2 at 3.59 Å), 2 Pt at 3.52 Å and 2 La at 3.79 Å", "La2": "4 Pt at 3.11 Å, 8 Au (4 at 3.29, 2 at 3.37 and 2 at 3.70 Å) and 2 La at 3.79 Å", "Pt": "3 Au (1 at 2.69 and 2 at 2.75 Å) and 6 La (4 at 3.11 and 2 at 3.52 Å)", "Au1": "1 Pt at 2.69 Å, 2 Au at 2.72 Å and 6 La (4 at 3.29 and 2 at 3.59 Å)", "Au2": "2 Pt at 2.75 Å, 1 Au at 2.75 Å and 6 La (4 at 3.18 and 2 at 3.37 Å)", "Au3": "3 Au (2 at 2.72 and 1 at 2.75 Å) and 6 La (4 at 3.23 and 2 at 3.70 Å)"}, "shortest_distances_of_other_pairs_Å": {"Pt–Pt": 3.79}, "lowest_mixture_of_other_formulas": [{"formula": "LaPtAu", "space_group": "Pnma", "share_of_atoms": 0.5, "formation_energy_eV_per_atom": -1.041, "structure_is_from": "our own calculations"}, {"formula": "LaAu2", "space_group": "P6/mmm", "share_of_atoms": 0.5, "formation_energy_eV_per_atom": -0.885, "structure_is_by_analogy": true}], "energy_above_that_mixture_meV_per_atom": 27}, "notes_on_the_results": {"notes": ["In a separate calculation of its elastic constants at 0 K, a strain lowered the structure's energy, so it came out mechanically unstable. These values are for it undistorted.", "No lower state came from starting with parallel or opposed spins."]}, "run_times": {"relaxation_and_ground_state": ["The learned potential PET-MAD, first guess at the structure, which DFT may not use (6 atoms): 13 s on 4 vCPUs (AMD EPYC).", "r²SCAN single point, 10 runs: from 12 s (6 atoms, 210 k-points, light settings) to 50 s (12 atoms, 108 k-points, spin-polarised, light settings) on 4 vCPUs (AMD EPYC), summing to 4.1 min.", "r²SCAN single point, 2 runs (12 atoms, 108 k-points, spin-polarised, light settings): 16 s each on 16 vCPUs (AMD EPYC).", "r²SCAN relaxation (6 atoms, 240 k-points, 8 steps): 38 s on 4 vCPUs (AMD EPYC).", "r²SCAN relaxation (6 atoms, 576 k-points, 6 steps): 20 s on 16 vCPUs (AMD EPYC).", "r²SCAN single point with band energies (6 atoms, 336 k-points, bands at 282 k-points): 14 s on 16 vCPUs (AMD EPYC).", "r²SCAN single point with density of states (6 atoms, 120 k-points, 960-point k-mesh for the density of states): 28 s on 4 vCPUs (AMD EPYC).", "r²SCAN+SOC single point with density of states (6 atoms, 120 k-points, 960-point k-mesh for the density of states): 30 s on 16 vCPUs (AMD EPYC).", "Together these used 47 vCPU-minutes."]}}